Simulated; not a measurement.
{"formula": "V5Zn", "space_group": "C2/m", "property": "optical response and colour of a metal", "method": {"name": "r²SCAN", "program": "dft", "known_error": "In our tests on 21 metals, its reflectance near 633 nm missed the measured one by 4 percentage points in the median, but by 19 to 28 in copper, TiN and AuAl₂, and in an earlier test by 38 in VN."}, "notes": ["The spectrum is that of independent particles, without local fields or spin–orbit coupling. The free electrons' damping isn't calculated, but taken as 0.1 eV. The transitions between bands are smeared by 0.1 eV, and their lifetimes, which would smooth peaks and dips, are left out.", "A reflectance is a flat surface's at normal incidence, and the colour is that of its mirror reflection in daylight. They and ε are means over polarisations. The film is free-standing and has that mean ε, and the sunlight is AM1.5G. The sphere is far smaller than the wavelength, and a value for a range is a mean over photon energy. The dip is the lowest clear local minimum from 390 to 750 nm, and its place is only rough.", "The lowest plasmon is taken as the first energy at which ε₁ rises through zero with an ε₂ under 2, or under 5 if that zero is sharp. The strongest peak of energy loss can lie far higher. Over 8 eV ε₁ often grazes zero, so the plasmon can be many eV wide, and another zero could have counted. Its energy hasn't been tested against measurement."], "caution": "The crystal's structure or ground state is in some doubt; see the notes after the results.", "structure": {"cell": {"a": 9.286, "b": 3.151, "c": 5.73, "beta": 107.19}, "sites": [["V", "2a", 0, 0, 0], ["V", "4i", 0.329, 0, 0.6742], ["V", "4i", 0.3353, 0, 0.1613], ["Zn", "2c", 0, 0, 0.5]], "relaxed_in": "r²SCAN", "starting_structure": "a calculated one from the Alexandria database"}, "values": {"unscreened_plasma_energy_of_free_electrons_eV": 3.78, "least_unscreened_plasma_energy_over_polarisations_eV": 2.86, "polarisation_of_plasmon_and_onset": "in the direction in which the crystal conducts best", "lowest_plasmon_eV": 16.55, "interband_onset_eV": null, "reflectance_percent": {"450 nm": 55, "550 nm": 55, "633 nm": 59, "650 nm": 60}, "permittivity_at_633_nm": {"ε1": -2.2, "ε2": 26}, "dip_in_reflectance": {"wavelength_nm": 500, "reflectance_percent": 53}, "interband_ε2": {"0.5 eV": 116, "0.75 eV": 72, "1 eV": 51, "1.25 eV": 40, "1.5 eV": 32, "2 eV": 25, "3 eV": 23, "5 eV": 6.3}, "plasmonic_quality_−ε1/ε2_at_633_nm": 0.09, "colour_CIELAB": {"L*": 80, "a*": 3, "b*": 1, "C*": 3}, "sunlight_absorbed_by_an_opaque_piece_percent": 37, "daylight_through_a_10_nm_film_percent": 19, "width_of_hyperbolic_range_eV": 0.0, "absorption_of_a_small_sphere_in_water_um2_per_um3": {"400 to 700 nm": 11, "700 to 1350 nm": 4.0}, "mean_interband_ε2_from_800_to_2500_nm": 57}, "ground_state": {"method": "r²SCAN", "program": "dft", "energy_above_hull_meV_per_atom": 40, "magnetic_order": "none"}, "notes_on_the_results": {"notes": ["The free electrons' plasma energy is 3.78 eV (4.7 along b, 3.6 along c and 2.9 perpendicular to the bc plane). The plasmon is given for light polarised in the direction in which the crystal conducts best. That polarisation's ε₁ first rises through zero at 1.63 eV, but with an ε₂ of 24 that is too damped to count as a plasmon. The lowest zero that is sharp, or has little loss, is the plasmon at 16.55 eV.", "For light polarised in the direction in which the crystal conducts best, the ε₂ of the transitions between bands is already over 1 at 0.3 eV, the lowest energy that is looked at, so no onset is given. A clear window, in which it stays under 1 just above the plasmon, is looked for only where the plasmon lies under 5 eV.", "At 633 nm, by axis, ε is −6.1 + 28i at 28° from c, −1.7 + 23i at 11° from a and 1.1 + 26i along b. Depending on the polarisation, the reflectance runs from 57 to 63%, a contrast of 6 points.", "The absorption of a small sphere of it in water has no strong, clear peak between 0.5 and 5 eV, but rises to 58 μm² per μm³ by 5 eV. The sphere's plasmon needs ε₁ near −3.5 and a small ε₂.", "From 0.3 eV, the lowest energy that is looked at, to 1.41 eV, ε₁ is negative for one polarisation and positive for another, and that is the widest of several such stretches. But to count as hyperbolic it has to be larger in size than ε₂ in both, and no such range is 0.05 eV wide. Within that stretch it comes nearest at 0.68 eV, where ε is −61 + 68i along b and 8.9 + 77i at 28° from c.", "The remaining notes are on the crystal's structure and ground state.", "Another structure of this formula, one built by analogy with a form of Ba₅Zn, in space group Cmmm, lies 31 meV per atom below the crystal."]}, "run_times": {"this_property": ["r²SCAN single point with independent-particle optics (6 atoms, 784 k-points, 392-point k-mesh for the optics, 91 bands, k·p interpolation between the k-points): 2.1 min on 4 vCPUs (Intel Xeon)."]}}